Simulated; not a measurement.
{"formula": "ScAsS3", "space_group": "Pnma", "property": "point defect", "of": {"defect": "interstitial H"}, "method": {"name": "HSE06 supercell at one k-point, with the atoms held where r²SCAN+rVV10 left them after a search in PBEsol, and corrected for its size", "program": "VASP 6.6.1, with our DFT code for the band gap and the permittivities, and pydefect 0.10.1 for the correction", "known_error": "Hydrogen's levels were 0.09 eV from measured ones on average in eight semiconductors."}, "notes": ["Charges from +1 to −1 were calculated, in a supercell of 60 atoms whose images lie 9.5 Å apart. There, at one mean-value k-point, away from Γ, VASP relaxed ten defect structures with PBEsol, and then, with r²SCAN+rVV10, the best at each charge that the defect held. A relaxation stops, often at its first step in the second functional, once it is predicted to gain under 4 meV more in the first or 8 meV in the second, and that gain is counted. One that runs out of steps may have up to 50 meV left. The size correction (after Kumagai and Oba) uses a static permittivity of 14 to 21 by axis.", "Only its likeliest places were calculated, so a lower one may have been missed. Only the nearest neighbours are listed, so longer bonds may be left out."], "caution": "The crystal's structure or ground state is in some doubt; see the notes after the results.", "values": {"host_band_gap_eV": 1.59, "stable_charges": [1, -1], "transition_levels": [{"charges": "+1/-1", "above_valence_band_eV": 1.45, "below_conduction_band_eV": 0.14}]}, "structure": {"cell": {"a": 9.532, "b": 3.614, "c": 12.889}, "sites": [["Sc", "4c", 0.1503, 0.25, 0.0364], ["As", "4c", 0.0607, 0.25, 0.639], ["S", "4c", 0.1624, 0.25, 0.478], ["S", "4c", 0.304, 0.25, 0.2062], ["S", "4c", 0.4926, 0.25, 0.6183]], "relaxed_in": "r²SCAN+rVV10", "starting_structure": "a calculated one from the Alexandria database"}, "ground_state": {"method": "r²SCAN+rVV10", "program": "our DFT code", "energy_above_hull_meV_per_atom": 48, "magnetic_order": "none"}, "notes_on_the_results": {"notes": ["VASP then ran HSE06 on three of the defect's structures and on the perfect cell, with the atoms held. Those are the states that were stable in r²SCAN or might become so, and the hybrid hasn't tested any other charge. The valence-band top is the perfect cell's highest level, moved by r²SCAN's step from its k-point to the true top, and the gap of 1.6 eV is HSE06's by our DFT code.", "As the Fermi level rises through the gap, the defect's charge goes from +1 to −1. (+1/−1) lies 1.45 eV above the valence-band top and 0.14 eV below the conduction-band bottom. It takes more than one electron at once (negative U), and there the charge 0 lies 0.12 eV higher by a hydrogen-like estimate.", "Counting from the valence-band top, the study from r²SCAN+rVV10's energies, in the same gap, has (+1/−1) at 1.42 eV.", "At a charge of +1, it has 1 S at 1.38 Å, and one As atom has moved 0.9 Å away from it. At a charge of −1, it has 1 As at 1.53 Å.", "The remaining notes are on the crystal's structure and ground state.", "At its size, the gap in r²SCAN+rVV10 is typically 20 to 40% too narrow, by our tests, and can be under half the real one."]}, "run_times": {"this_property": ["Our DFT code, r²SCAN single point, 2 runs (20 atoms): 14 s (20 k-points) and 29 s (84 k-points) on 4 vCPUs (AMD EPYC).", "Our DFT code, r²SCAN single point with band energies (20 atoms, 20 k-points, bands at 66 k-points): 11 s on 16 vCPUs (AMD EPYC).", "Our DFT code, r²SCAN single point with band energies, 5 runs (20 atoms): from 13 s (20 k-points, bands at 5 k-points) to 19 s (20 k-points, bands at 14 k-points) on 4 vCPUs (AMD EPYC), summing to 83 s.", "Our DFT code, HSE06 single point with band energies (20 atoms, 48 k-points, bands at 2 k-points): 2.0 min on 32 vCPUs (AMD EPYC).", "Our DFT code, r²SCAN DFPT Γ-point phonons, permittivity and Born charges with their ground state (20 atoms, 60 k-points, further k-points of its own for the field's response): 2.6 min on 16 vCPUs (AMD EPYC).", "pydefect, finite-size charge corrections, 12 runs: 2 to 3 s each on 4 vCPUs, summing to 29 s.", "Its runs, timed or not, include those on the perfect crystal, and the semilocal search for the defect's structures."]}}